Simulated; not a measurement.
{"formula": "Bi12SnO20", "space_group": "I23", "property": "self-trapping of a carrier as a small polaron", "of": {"carrier": "electron"}, "method": {"name": "r²SCAN supercell at one k-point, searched from several distortions in PBEsol, with the carrier's self-interaction avoided by taking its energy from an orbital of the distorted, neutral cell and its forces from a run with a twentieth of it, and corrected for the cell's size", "program": "VASP 6.6.1, with our DFT code for the permittivities, and pydefect 0.10.1 for the correction", "known_error": "In 34 cases in oxides and halides, of which only three were free holes, it agreed with measurement on whether a carrier traps itself."}, "notes": ["A starting distortion around a single atom was calculated for Bi, and for no other element.", "Only a few of the crystal's bonds and sites were distorted, so a trap elsewhere isn't ruled out.", "The values leave out spin–orbit coupling.", "The remaining notes are on the crystal's structure and ground state.", "With spin–orbit coupling a gap in r²SCAN is usually too narrow, so it needn't be nearer the real one than the gap without."], "caution": "The crystal's structure or ground state is in some doubt; see the notes after the results.", "values": {"trapping_energy_eV": 0.0}, "structure": {"cell": {"a": 10.26}, "sites": [["Bi", "24f", 0.0153, 0.1767, 0.3198], ["Sn", "2a", 0, 0, 0], ["O", "8c", 0.1888, 0.1888, 0.1888], ["O", "8c", 0.3894, 0.3894, 0.3894], ["O", "24f", 0.0119, 0.3661, 0.7455]], "relaxed_in": "r²SCAN", "starting_structure": "a calculated one from the Materials Cloud three-dimensional crystals database, as copied in the data set Massive Atomic Diversity"}, "ground_state": {"method": "r²SCAN", "program": "our DFT code", "energy_above_hull_meV_per_atom": 16, "magnetic_order": "none"}, "notes_on_the_results": {"notes": ["The supercell has 66 atoms, and its images lie 10.3 Å apart. In that cell, at one mean-value k-point, away from Γ, VASP relaxed three starting distortions with PBEsol, in which none bound the electron, and then the likeliest of them with r²SCAN. In r²SCAN, at that k-point, the undistorted cell's lowest empty orbital is 73% on Bi and 27% on O, counting only what lies within spheres about the atoms, which would miss much of it if it is s-like.", "No self-trapped electron was found. Held on a single Bi (one with 5 O neighbours), it costs 0.13 eV more than a free electron at the conduction-band bottom, and is on the verge of spreading out. So the trapping energy is given as 0. A large polaron, wider than the cell, isn't ruled out.", "The remaining notes are on the crystal's structure and ground state.", "The ground state's band edges weren't searched for again with spin–orbit coupling, so its gap with that may be too wide.", "Without spin–orbit coupling, a wide gap in r²SCAN of an oxide of Bi is typically within about 10% of the measured edge of absorption."]}, "run_times": {"this_property": ["Our DFT code, r²SCAN single point (33 atoms, 5×5×5 k-mesh): 16 s on 16 vCPUs (AMD EPYC).", "Our DFT code, r²SCAN DFPT Γ-point phonons, permittivity and Born charges with their ground state (33 atoms, 3×3×3 k-mesh, further k-points of its own for the field's response): 2.4 min on 16 vCPUs (AMD EPYC).", "pydefect, finite-size charge corrections: 5 s on 4 vCPUs (Intel Xeon)."]}}